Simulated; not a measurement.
{"material": "Im-3m Ra(110) on P4/mmm MnPt(110)", "family": "joints between two conductors", "design": {"substrate": "MnPt", "film": "Ra", "fit": 1}, "method": "One abrupt interface between two stoichiometric slabs in vacuum, at 0 K, with the film strained to the substrate. Indices are on the axes of each space group's standard setting. Each crystal was relaxed beforehand in r²SCAN+rVV10 in VASP. The learned potential PET-MAD ranked its faces and endings, and with D3 chose the arrangement, and but for magnetic metals and some other magnets set the film's thinning and inner displacements and each slab's far face, which DFT holds as they are. r²SCAN+rVV10 in our DFT code (PAW, 480 eV, dipole correction) relaxed up to 6 Å on each side of the interface, and the same atoms of each slab alone, for up to three pairs of endings. The values are those of the pair with the highest work of separation less the cost of its two cuts, which is the potential's less what the bare slabs gain in DFT.", "check_against_measurements": {"summary": "The works were compared with published values for 30 pairs. The 6 pairs of solid elements, whose values rest on estimated surface energies, were 0.27 J/m² off (root mean square), but the 24 of a metal on a carbide, nitride or boride, mostly measured as liquid drops and then raised by 28% (the median by which the solid metals' calculated surface energies exceed their liquids' measured surface tensions), were 1.3 J/m² too high on average, and their differences hardly beat predicting none (1.15 against 1.26 J/m²). The work functions of 41 faces, nearly all of elements, were 0.31 eV off, and 0.11 eV too low on average. Works between other compounds, and the distance, are unchecked. About a fifth of the library was added after this comparison: most of its magnets, ordered alloys and semimetals, every crystal of over 24 atoms, and those with Pr, Nd or a noble gas.", "properties": {"work of separation": {"bar": "missed, with an error in a change of 1.18 J/m², against a bar of 0.45 and 1.44 for predicting no change", "least_change_taken_as_resolved": "1.45 J/m²"}, "contact potential": {"bar": "missed, with an error in a change of 0.41 eV, against a bar of 0.30 and 0.82 for predicting no change", "least_change_taken_as_resolved": "0.45 eV"}}}, "warnings": ["r²SCAN often makes a magnetic metal's moments too large, as it may MnPt's.", "Nothing tests how far the two crystals would react in time, or whether this interface could be grown. Other faces, endings or oxygen contents can give very different values."], "caution": "Some of these results are doubtful; see the notes after them.", "substrate": {"formula": "MnPt", "space_group": "P4/mmm", "lattice_lengths_A": [2.826, 2.826, 3.649], "face": "(110)", "cells_in_the_ending": 1, "outer_planes_before_relaxing": "MnPt, MnPt at 2.0 Å", "on_the_relaxed_bare_face": "each element's outermost atom lies at a depth of 0.0 Å for Mn and 0.2 Å for Pt", "bare_work_function_eV": 4.57}, "film": {"formula": "Ra", "space_group": "Im-3m", "lattice_lengths_A": [5.197, 5.197, 5.197], "face": "(110)", "cells_in_the_ending": 1, "outer_planes_before_relaxing": "Ra, Ra at 3.7 Å", "note": "The lattice lengths are the unstrained crystal's, and the bare levels the strained film's.", "bare_work_function_eV": 2.35}, "fit": "3 cells of Ra(110) on 4 of MnPt(110), with [1-10] along [001], in 58.3 Å² and 60 atoms; the film is strained by +2.5% and −0.7% in the plane and −0.2% along its normal", "values": {"work_of_separation_J_per_m2": 1.83, "shortest_distance_across_A": 3.03, "contact_potential_eV": -2.22}, "standard_errors": {}, "definitions": {"work_of_separation_J_per_m2": "The energy to part the interface into two relaxed slabs, with the film still strained.", "shortest_distance_across_A": "The shortest distance between an atom of the substrate and one of the film.", "contact_potential_eV": "The film's work function less the substrate's, on the bare faces that join."}, "search": ["the learned potential PET-MAD, with D3's dispersion, relaxed 32 placings, and has a work of separation of 1.86 J/m² for this one", "MnPt ends, before relaxing and in one cell of its face, in MnPt, MnPt at 2.0 Å", "MnPt's (110) is (100) on the fcc-like axes that are often used for it", "the potential has no spin, and was given V in place of Mn", "in the search, magnetic MnPt kept its bulk's structure throughout"], "other_endings": [], "bonding": "shortest distance across 3.03 Å (Ra–Mn, the film's atom first); contacts within 1.17 times their covalent radii and 0.7 Å of both atoms' shortest: Ra–Mn 6.9 per nm² at 3.03–3.40 Å, Ra–Pt 10.3 per nm² at 3.24–3.55 Å", "magnetism": ["bulk MnPt is antiferromagnetic, with 4.0 µB on Mn, which came lowest from 6 collinear starts in VASP's r²SCAN before it was relaxed, by 72 meV for each magnetic atom; longer and non-collinear orders weren't tried, and the real crystal's may differ", "in our DFT code's spheres, which differ from VASP's, its magnetic atoms nearest the interface have 4.0 to 4.2 µB on Mn, against 4.2 µB on Mn at the bare face; inside the slab they have 4.0 µB on Mn", "MnPt's cells are counted as magnetic ones, and its slab's moments needn't cancel", "with spins started as in the bulk, the joined cell has −0.3 µB, and its parts −0.1"], "moments_of_the_structures_atoms_bohr_magnetons": [-0.04, -4.23, 4.04, -0.02, -0.0, -4.02, 4.03, -0.01, 0.02, -4.0, 4.05, 0.04, -0.04, -4.23, 4.04, -0.02, -0.01, -4.02, 4.02, -0.01, 0.02, -4.0, 4.15, 0.04, -0.04, -4.23, 4.04, -0.02, -0.0, -4.03, 4.03, -0.01, 0.02, -3.98, 4.05, 0.05, -0.04, -4.23, 4.04, -0.02, -0.01, -4.02, 4.02, -0.01, 0.02, -3.98, 4.15, 0.04, 0.01, -0.03, -0.01, -0.01, 0.01, 0.05, -0.01, -0.02, 0.01, 0.05, 0.01, -0.02], "structure": {"cell_A": [[-7.298, 0.0, 0.0], [-3.649, -7.992, 0.0], [0.0, 0.0, 38.4]], "symbols": "Pt Mn Mn Pt Pt Mn Mn Pt Pt Mn Mn Pt Pt Mn Mn Pt Pt Mn Mn Pt Pt Mn Mn Pt Pt Mn Mn Pt Pt Mn Mn Pt Pt Mn Mn Pt Pt Mn Mn Pt Pt Mn Mn Pt Pt Mn Mn Pt Ra Ra Ra Ra Ra Ra Ra Ra Ra Ra Ra Ra", "substrate_atoms": 48, "positions_from_the_learned_potential_A": [[-5.47, -4.0, 7.31], [-7.3, -2.0, 7.31], [-7.3, -4.0, 9.31], [-5.47, -2.0, 9.31], [-5.47, -4.0, 11.31], [-7.3, -2.0, 11.31], [-7.3, -4.0, 13.3], [-5.47, -2.0, 13.3], [-5.47, -4.0, 15.3], [-7.3, -2.0, 15.3], [-7.3, -4.0, 17.3], [-5.47, -2.0, 17.3], [-1.82, -4.0, 7.31], [-3.65, -2.0, 7.31], [-3.65, -4.0, 9.31], [-1.82, -2.0, 9.31], [-1.82, -4.0, 11.31], [-3.65, -2.0, 11.31], [-3.65, -4.0, 13.3], [-1.82, -2.0, 13.3], [-1.82, -4.0, 15.3], [-3.65, -2.0, 15.3], [-3.65, -4.0, 17.3], [-1.82, -2.0, 17.3], [-1.82, 0.0, 7.31], [-7.3, -5.99, 7.31], [-3.65, 0.0, 9.31], [-5.47, -5.99, 9.31], [-1.82, 0.0, 11.31], [-7.3, -5.99, 11.31], [-3.65, 0.0, 13.3], [-5.47, -5.99, 13.3], [-1.82, 0.0, 15.3], [-7.3, -5.99, 15.3], [-3.65, 0.0, 17.3], [-5.47, -5.99, 17.3], [-5.47, 0.0, 7.31], [-3.65, -5.99, 7.31], [0.0, 0.0, 9.31], [-9.12, -5.99, 9.31], [-5.47, 0.0, 11.31], [-3.65, -5.99, 11.31], [0.0, 0.0, 13.3], [-9.12, -5.99, 13.3], [-5.47, 0.0, 15.3], [-3.65, -5.99, 15.3], [0.0, 0.0, 17.3], [-9.12, -5.99, 17.3], [-6.9, -0.68, 31.09], [-3.76, -6.01, 27.4], [-7.4, -0.69, 23.74], [-3.49, -5.98, 20.04], [-3.25, -3.34, 31.09], [-3.76, -0.69, 27.4], [-3.75, -3.34, 23.74], [-3.47, -0.9, 20.07], [-6.9, -6.0, 31.09], [-7.41, -3.35, 27.4], [-7.38, -6.01, 23.63], [-7.12, -3.08, 20.06]], "relaxed_positions_A": [[-5.47, -4.0, 7.31], [-7.3, -2.0, 7.31], [-7.3, -4.0, 9.31], [-5.47, -2.0, 9.31], [-5.47, -4.0, 11.31], [-7.3, -2.0, 11.31], [-7.3, -3.99, 13.31], [-5.47, -2.0, 13.3], [-5.45, -3.99, 15.29], [-7.3, -2.01, 15.33], [-7.3, -4.08, 17.18], [-5.46, -2.0, 17.32], [-1.82, -4.0, 7.31], [-3.65, -2.0, 7.31], [-3.65, -4.0, 9.31], [-1.82, -2.0, 9.31], [-1.82, -4.0, 11.31], [-3.65, -2.0, 11.31], [-3.65, -3.99, 13.29], [-1.82, -2.0, 13.3], [-1.85, -3.99, 15.29], [-3.65, -1.99, 15.33], [-3.65, -3.93, 17.37], [-1.82, -2.0, 17.32], [-1.82, 0.0, 7.31], [-7.3, -5.99, 7.31], [-3.65, 0.0, 9.31], [-5.47, -5.99, 9.31], [-1.82, 0.0, 11.31], [-7.3, -5.99, 11.31], [-3.65, -0.0, 13.31], [-5.47, -5.99, 13.3], [-1.8, -0.0, 15.29], [-7.29, -5.99, 15.29], [-3.66, 0.09, 17.18], [-5.45, -6.0, 17.31], [-5.47, 0.0, 7.31], [-3.65, -5.99, 7.31], [0.0, 0.0, 9.31], [-9.12, -5.99, 9.31], [-5.47, 0.0, 11.31], [-3.65, -5.99, 11.31], [-0.0, -0.0, 13.29], [-9.12, -5.99, 13.3], [-5.5, -0.0, 15.29], [-3.66, -5.99, 15.34], [-0.0, -0.07, 17.37], [-9.15, -5.99, 17.27], [-6.84, -0.67, 31.16], [-3.7, -6.01, 27.47], [-7.37, -0.67, 23.88], [-3.51, -5.99, 20.06], [-3.19, -3.33, 31.16], [-3.7, -0.68, 27.47], [-3.73, -3.34, 23.88], [-3.47, -0.91, 20.04], [-6.84, -6.0, 31.16], [-7.35, -3.34, 27.47], [-7.37, -6.0, 23.77], [-7.12, -3.07, 20.04]], "largest_force_eV_per_A": 0.158}, "notes_on_the_results": {"warnings": ["Relaxation hadn't settled in the joined cell (0.16 eV/Å)."]}, "run_times": ["structure search with the learned potential PET-MAD and D3 (60 atoms): 82 s on 16 vCPUs (AMD EPYC).", "r²SCAN+rVV10 relaxation of a slab in our DFT code, 4 runs (12 to 60 atoms): 105 to 10,538 s each on 16 vCPUs (AMD EPYC).", "r²SCAN+rVV10 single point of a slab in our DFT code (60 atoms): 1,754 s on 60 vCPUs (AMD EPYC).", "r²SCAN+rVV10 relaxation of a slab in our DFT code (48 atoms): 94 s on 16 vCPUs (Intel Xeon).", "r²SCAN+rVV10 single point of a slab in our DFT code (48 atoms): 101 s on 16 vCPUs (AMD EPYC).", "r²SCAN+rVV10 single point of a slab in our DFT code (12 atoms): 33 s on 16 vCPUs (AMD EPYC).", "a step, with no result as it stopped with an error, 2 runs: 6 to 7 s each on 16 vCPUs (Intel Xeon)."]}